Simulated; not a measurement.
{"formula": "LaSnS", "space_group": "P4/nmm", "property": "Bader charges", "method": {"name": "r²SCAN+rVV10, with Bader's analysis of the density", "program": "our DFT code", "known_error": "In our tests on over 100 crystals, our DFT code's and VASP's mean charges of an element differed by 0.01 e in the median, and by about 0.3 e at most, in perchlorates, where our DFT code's match a calculation with all the electrons."}, "notes": ["A Bader charge is not an oxidation state: in a salt it's usually smaller, and in an alloy it also counts how the atoms share the space.", "Our own script averages the atoms' charges, and gives any maximum of the density on a bond between two like atoms of a non-metal or metalloid to those atoms.", "Electrons between the atoms, as in an electride, count as an atom's unless the density has a maximum there.", "The values leave out spin–orbit coupling."], "values": {"mean_charges_e": {"La": 1.76, "Sn": -0.42, "S": -1.33}, "mean_basin_volumes_Å3": {"La": 21.8, "Sn": 29.7, "S": 27.9}}, "structure": {"origin_choice": 2, "cell": {"a": 4.117, "c": 9.374}, "sites": [["La", "2c", 0.25, 0.25, 0.313], ["Sn", "2a", 0.75, 0.25, 0], ["S", "2c", 0.25, 0.25, 0.6254]], "relaxed_in": "r²SCAN+rVV10", "starting_structure": "a calculated one from the Alexandria database"}, "ground_state": {"method": "r²SCAN+rVV10", "program": "our DFT code", "energy_above_hull_meV_per_atom": 18, "magnetic_order": "none"}, "run_times": {"this_property": ["Our DFT code, r²SCAN+rVV10 single point with Bader charges (6 atoms, 576 k-points): 22 s on 4 vCPUs (AMD EPYC)."]}}